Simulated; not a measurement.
{"formula": "Sr4PdBi2Sb2", "space_group": "C2/m", "property": "electric field gradients and quadrupole couplings", "method": {"name": "r²SCAN+rVV10", "program": "our DFT code", "known_error": "In our tests on 74 crystals, 83 quadrupole couplings of various elements lay typically 10% from the measured ones, and within 25% four times in five, though small ones can be far off."}, "notes": ["The gradients are for atoms at rest. Vzz is the tensor's principal value of largest size. A coupling is the size of eQVzz/h, for the isotope's tabulated quadrupole moment Q (Stone, IAEA, INDC(NDS)-0833, 2021, and for Bi arXiv:2503.19488). The gradients are calculated with harder PAW data than usual, which can change the gradients at elements other than Bi by about a tenth.", "Spin–orbit coupling is left out, which can move the gradients at and beside Bi and Sb. In our tests it moved some heavy elements' by next to nothing, and Bi's in Bi₂Se₃ by over half.", "The gradient at Pd is what is left of large parts that cancel. In our repeats of gradients over 0.3 × 10²¹ V/m² that passed our other checks, our DFT code's and VASP's sizes differed by over a quarter at 3 of 36 sites of Pd and 12 of 55 of Pt."], "caution": "Some of these results are doubtful; see the notes after them.", "structure": {"cell": {"a": 12.88, "b": 9.168, "c": 4.997, "beta": 91.58}, "sites": [["Sr", "8j", 0.1281, 0.2318, 0.7411], ["Pd", "2a", 0, 0, 0], ["Bi", "4i", 0.4178, 0, 0.7553], ["Sb", "4i", 0.1861, 0, 0.2456]], "relaxed_in": "r²SCAN+rVV10", "starting_structure": "a calculated one from the Alexandria database"}, "values": {"sites": {"Sr": {"Vzz_1e21_V_per_m2": 4.76, "asymmetry": 0.72, "isotope": "87Sr", "quadrupole_coupling_size_MHz": 35.1, "highest_NQR_line_MHz": 5.6}, "Pd": {"Vzz_1e21_V_per_m2": -20.6, "asymmetry": 0.29, "isotope": "105Pd", "quadrupole_coupling_size_MHz": 329, "highest_NQR_line_MHz": 97.2}, "Bi": {"Vzz_1e21_V_per_m2": -105, "asymmetry": 0.08, "Vzz_axis": "along b", "isotope": "209Bi", "quadrupole_coupling_size_MHz": 1070, "highest_NQR_line_MHz": 178}, "Sb": {"Vzz_1e21_V_per_m2": 14.3, "asymmetry": 0.32, "isotope": "121Sb", "quadrupole_coupling_size_MHz": 188, "highest_NQR_line_MHz": 55.3}}}, "ground_state": {"method": "r²SCAN+rVV10", "program": "our DFT code", "energy_above_hull_meV_per_atom": 91, "magnetic_order": "none"}, "notes_on_the_results": {"notes": ["By Löwdin's projections, Bi's p orbital along the axis of Vzz holds 1.44 electrons, and the two across it 0.98 each on average. These counts move charge from anions to cations, so they compare only between sites with like neighbours, and to about 0.03 electron. In our tests such counts followed large changes of a gradient, but not always those of about 10%.", "At Sr, Pd and Sb, a coarser mesh of k-points may change the gradient by up to a quarter, or by 0.04 × 10²¹ V/m² where it is small.", "The remaining notes are on the crystal's structure and ground state.", "Spin–orbit coupling takes the ground state's density of states at the Fermi level from 0.05 to 0.10 per eV per atom."]}, "run_times": {"this_property": ["Our DFT code, r²SCAN+rVV10 single point with electric field gradients, 2 runs (9 atoms, 800 eV cutoff): 54 s (686 k-points) and 1.7 min (1,458 k-points) on 16 vCPUs (AMD EPYC).", "Our DFT code, r²SCAN+rVV10 single point (9 atoms, 320 k-points): 14 s on 16 vCPUs (AMD EPYC).", "Together these used 45 vCPU-minutes."]}}